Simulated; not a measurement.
{"formula": "Sr2Pt3CuGe4", "space_group": "P-4m2", "property": "orbital make-up of the electronic states", "method": {"name": "r²SCAN, with Löwdin's projections of the states", "program": "our DFT code", "known_error": "In our tests on 61 crystals, our DFT code and VASP agreed within 0.05 eV on a centre and 1 point on a share nine times in ten, but another choice of orbitals often changes a share by 10 to 60% of itself, and typically moves a centre by 0.1 eV, or by 0.3 for an early metal's d and 0.7 for a metal's p."}, "notes": ["Our DFT code projects the states on free atoms' orbitals, made orthogonal by Löwdin's method, and our own script averages over energy, so counts and shares are approximate.", "A shell's centre is the mean energy of the middle 80% of its filled states, over all its element's atoms, and its marks are the means around their 10% and 90% points. Its count includes its share of the bonds, so a formally empty shell has one too.", "Energies are from the Fermi level, and states are counted down to −12 eV, or −17 for Ge 4s and Ge 4p. A shell may have gaps between its marks, so its centre is a mean and needn't be a level. Weight in a distant band can pull a mark far out, and the centre too.", "Densities of states are of both spins, and are converged to about 5%, except beside narrow peaks and in dips. Those at the Fermi level are averaged over about 0.1 eV, so beside a steep edge they take in its tail.", "The rest of the states lies in shells that aren't named, such as most elements' outer s, or in no orbital, as between the atoms. Most metals' empty p shells aren't projected on, so their neighbours' counts and shares take in part of that weight.", "The empty d shell of Sr is projected on for the shares, and not for the counts.", "The d shell of Sr is wide enough to take in part of the neighbours' states, so its weight at the Fermi level can be too high.", "These states are calculated without spin–orbit coupling, which would split Pt 5d."], "values": {"filled_shells": {"Pt 5d": {"electrons_per_atom": 9.0, "centre_eV": -3.8, "lower_mark_eV": -5.6, "upper_mark_eV": -1.9}, "Cu 3d": {"electrons_per_atom": 9.7, "centre_eV": -3.2, "lower_mark_eV": -4.1, "upper_mark_eV": -2.4}, "Ge 4s": {"electrons_per_atom": 1.6, "centre_eV": -8.9, "lower_mark_eV": -10.8, "upper_mark_eV": -2.5}, "Ge 4p": {"electrons_per_atom": 3.1, "centre_eV": -3.43, "lower_mark_eV": -6.2, "upper_mark_eV": -0.5}}, "states_at_the_fermi_level_per_eV_per_atom": 0.41, "mean_states_per_eV_per_atom_in_ranges_from_the_fermi_level": {"−1.5 to 0 eV": 0.48, "−0.3 to 0 eV": 0.44, "0 to 0.3 eV": 0.42, "0 to 1.5 eV": 0.36}, "shares_at_the_fermi_level_percent": {"Ge 4p": 44, "Pt 5d": 20, "Sr 4d": 19, "Ge 4s": 5, "Cu 3d": 4, "the rest": 8}, "states_at_the_fermi_level_per_eV_per_atom_of_its_element": {"Sr 4d": 0.4, "Pt 5d": 0.28, "Cu 3d": 0.15, "Ge 4s": 0.047, "Ge 4p": 0.45}}, "structure": {"cell": {"a": 4.414, "c": 9.993}, "sites": [["Sr", "2g", 0, 0.5, 0.2496], ["Pt", "1a", 0, 0, 0], ["Pt", "2g", 0, 0.5, 0.6228], ["Cu", "1b", 0.5, 0.5, 0], ["Ge", "1c", 0.5, 0.5, 0.5], ["Ge", "1d", 0, 0, 0.5], ["Ge", "2g", 0, 0.5, 0.8769]], "relaxed_in": "r²SCAN", "starting_structure": "a calculated one from the Alexandria database"}, "ground_state": {"method": "r²SCAN", "program": "our DFT code", "energy_above_hull_meV_per_atom": 6, "magnetic_order": "none"}, "notes_on_the_results": {"notes": ["Within 1.5 eV of the Fermi level the density of states, per eV and atom and averaged over about 0.1 eV, is highest (0.55) at −0.40 eV. Within 1.5 eV of the Fermi level it is lowest (0.24) at the upper end of that range."]}, "run_times": {"this_property": ["Our DFT code, r²SCAN single point with density of states, 2 runs (10 atoms, 256 k-points, 1,575-point k-mesh for the density of states): 37 to 44 s each on 16 vCPUs (AMD EPYC).", "Of these, the runs added for the analysis of the shells (methods run: r²SCAN) used 9.9 vCPU-minutes.", "Of these, the runs added for the analysis of the Fermi level (methods run: r²SCAN) used 12 vCPU-minutes.", "A calculation may also rest on runs that weren't added for it."]}}